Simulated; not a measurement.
{"formula": "BaSrZnAl", "space_group": "R3m", "property": "electric field gradients and quadrupole couplings", "method": {"name": "r²SCAN+rVV10", "program": "dft", "known_error": "In our tests on 74 crystals, none a known magnet or with a U, 83 quadrupole couplings lay typically 10% from the measured ones, but small ones can be far off, and in four salts with nearly degenerate d orbitals Fe's Mössbauer splittings were mostly 1.6 to 3 times too large."}, "notes": ["The gradients are for atoms at rest. Vzz is the tensor's principal value of largest size. A coupling is the size of eQVzz/h, for the isotope's tabulated quadrupole moment Q (Stone, IAEA, INDC(NDS)-0833, 2021).", "The gradients are those of the magnetic state, whose order, uneven filling of the orbitals or slight distortion can give a site a gradient or an asymmetry that the structure's symmetry forbids. Where it makes a site's atoms differ, the largest is given. An NQR line leaves out the hyperfine field of that order, which would split it.", "The remaining notes are on the crystal's structure and ground state.", "r²SCAN+rVV10 can give a metal moments that are too large, or that the real one lacks, and can choose the wrong order."], "caution": "Some of these results are doubtful; see the notes after them.", "structure": {"cell": {"a": 4.528, "c": 25.295}, "sites": [["Ba", "3a", 0, 0, 0], ["Sr", "3a", 0, 0, 0.1765], ["Zn", "3a", 0, 0, 0.427], ["Al", "3a", 0, 0, 0.7592]], "relaxed_in": "r²SCAN+rVV10", "starting_structure": "a calculated one from the Alexandria database"}, "values": {"sites": {"Ba": {"Vzz_1e21_V_per_m2": -4.18, "asymmetry": 0.0, "isotope": "137Ba", "quadrupole_coupling_size_MHz": 23.8, "highest_NQR_line_MHz": 11.9}, "Sr": {"Vzz_1e21_V_per_m2": 1.6, "asymmetry": 0.0, "isotope": "87Sr", "quadrupole_coupling_size_MHz": 11.8, "highest_NQR_line_MHz": 1.97}, "Zn": {"Vzz_1e21_V_per_m2": 7.7, "asymmetry": 0.0, "isotope": "67Zn", "quadrupole_coupling_size_MHz": 22.7, "highest_NQR_line_MHz": 6.81}, "Al": {"Vzz_1e21_V_per_m2": 0.78, "asymmetry": 0.0, "Vzz_axis": "along c", "isotope": "27Al", "quadrupole_coupling_size_MHz": 2.76, "highest_NQR_line_MHz": 0.828}}}, "ground_state": {"method": "r²SCAN+rVV10", "program": "dft", "energy_above_hull_meV_per_atom": 29, "magnetic_order": "ferromagnetic", "kind_of_order_is_decided_in_this_method": false}, "notes_on_the_results": {"notes": ["By Löwdin's projections, Al's p orbital along the axis of Vzz holds 1.00 electrons, and the two across it 0.97 each on average. These counts move charge from anions to cations, so they compare only between sites with like neighbours, and to about 0.03 electron. In our tests an imbalance of under 0.2 electron followed the gradient poorly.", "At Ba, Sr and Zn, a coarser mesh of k-points may change the gradient by up to a quarter, or by 0.04 × 10²¹ V/m² where it is small.", "The remaining notes are on the crystal's structure and ground state.", "The magnetic order is undecided, since no order with opposed spins was tried."]}, "run_times": {"this_property": ["r²SCAN+rVV10 single point with electric field gradients, 2 runs (4 atoms, spin-polarised): 69 s (2,916 k-points) and 2.9 min (8,000 k-points) on 16 vCPUs (AMD EPYC).", "r²SCAN+rVV10 single point (4 atoms, 1,728 k-points, spin-polarised): 68 s on 16 vCPUs (AMD EPYC).", "Together these used 83 vCPU-minutes."]}}